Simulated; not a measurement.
{"formula": "MnF6", "space_group": "P-1", "property": "band gap", "method": {"name": "HSE06, without phonons or spin–orbit coupling", "program": "dft", "known_error": "In our tests on 44 magnetic insulators of 3d metals, HSE06 missed the measured gap, mostly an edge of absorption, by 0.7 eV on average, and was usually too wide."}, "notes": ["The least direct gap is taken within one spin.", "HSE06's band edges were sought on its k-mesh, at points where the ground state's bands lie at or near their edges, and where its own levels pointed to a narrower gap. So a place that symmetry doesn't fix is usually taken from those bands, and is only rough.", "HSE06 can hold up moments and open a false gap in a compound that is really a metal, as many with one d electron or a mixed valence are.", "Coordinates of k are in the reciprocal axes of the conventional cell.", "The remaining notes are on the crystal's structure and ground state.", "r²SCAN+U+rVV10 can choose the wrong magnetic order, or give one to a crystal that really has none.", "With a U, an order of the d orbitals can distort a crystal far more than it really does."], "caution": "The crystal's structure or ground state is in some doubt; see the notes after the results.", "structure": {"cell": {"a": 4.619, "b": 4.68, "c": 4.854, "alpha": 105.34, "beta": 98.07, "gamma": 119.27}, "sites": [["Mn", "1a", 0, 0, 0], ["F", "2i", 0.1454, 0.397, 0.2848], ["F", "2i", 0.1878, 0.2268, 0.7789], ["F", "2i", 0.4094, 0.0393, 0.1648]], "relaxed_in": "r²SCAN+U+rVV10 (U = 1.7 eV on Mn)", "starting_structure": "a calculated one, made by putting other elements into a structure from the Materials Project or the Crystallography Open Database and relaxing it with the learned potential PET-OMat"}, "values": {"band_gap_eV": 1.97, "gap_type": "indirect", "valence_top_at": "near k = (−0.6, 0.2, 0.4)", "conduction_bottom_at": "Γ", "least_direct_gap_eV": 2.15, "least_direct_gap_at": "Γ", "sizes_of_the_largest_moments_within_atomic_spheres_μB": {"Mn": 1.76, "F": 0.47}}, "ground_state": {"method": "r²SCAN+U+rVV10", "program": "dft", "energy_above_hull_meV_per_atom": 136, "band_gap_eV": 0.45, "magnetic_order": "ferromagnetic"}, "notes_on_the_results": {"notes": ["Both edges belong to the majority spin.", "The remaining notes are on the crystal's structure and ground state.", "The crystal's relaxation moved far from the starting structure.", "The crystal's relaxation began in space group R-3 with 7 atoms in the primitive cell, and didn't keep that symmetry."]}, "run_times": {"this_property": ["HSE06 single point with band energies (7 atoms, 100 k-points, bands at 8 k-points, spin-polarised): 41 s on 16 vCPUs (AMD EPYC)."]}}